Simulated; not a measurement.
{"formula": "Ca2HfTaAs4", "space_group": "P2/m", "property": "relaxed structure and formation energy", "method": {"name": "r²SCAN", "program": "dft", "known_error": "On compounds other than oxides and halides in our tests, it missed measured formation enthalpies by 0.06 eV per atom and volumes by 1.6% on average. Its competing phases and elements may have used any of our builds. Put on one zero, their energies agreed within 0.13 meV per atom in nine of ten, but about one magnetic run in fifty ended in another state."}, "notes": ["A learned potential took the relaxation's first steps, and DFT finished it. No distortion of lower symmetry was looked for, except any that an order of spins or orbitals brings, so the crystal may be unstable against one.", "The values with spin–orbit coupling rest on a further run, with no atom moved. All the others leave it out.", "The hull is built from a list of measured and predicted phases of these elements, in the same method. Most of those were relaxed by a learned potential and then loosely by DFT, which in a few left the potential's cell as it was.", "In our tests the cohesive energies of 22 transition metals missed by 0.4 eV per atom on average, and a compound carries its elements' errors in proportion.", "The states at the Fermi level are averaged over about 0.1 eV.", "A label such as Ca1 counts that element's sites, in the structure's order.", "Through its 6 As, Ca1 shares edges with 6 Ca, 4 Hf and 2 Ta, and corners with 6 Ta. Through its 6 As, Ca2 shares edges with 6 Ca, 2 Hf and 4 Ta, and corners with 6 Hf. Through its 6 As, Hf shares edges with 6 Ca, 2 Hf and 4 Ta, and corners with 6 Ca. Through its 6 As, Ta shares edges with 6 Ca, 4 Hf and 2 Ta, and corners with 6 Ca.", "Our list of phases has no other structure of this formula, so none was compared."], "structure": {"cell": {"a": 6.695, "b": 3.857, "c": 7.127, "beta": 108.11}, "sites": [["Ca", "1a", 0, 0, 0], ["Ca", "1e", 0.5, 0.5, 0], ["Hf", "1f", 0, 0.5, 0.5], ["Ta", "1g", 0.5, 0, 0.5], ["As", "2m", 0.2466, 0, 0.7233], ["As", "2n", 0.2652, 0.5, 0.2792]], "relaxed_in": "r²SCAN", "before_relaxation": {"source": "a calculated one from the Alexandria database", "space_group": "P2/m", "cell": {"a": 6.704, "b": 3.861, "c": 7.187, "beta": 107.97}, "sites": [["Ca", "1a", 0, 0, 0], ["Ca", "1e", 0.5, 0.5, 0], ["Hf", "1f", 0, 0.5, 0.5], ["Ta", "1g", 0.5, 0, 0.5], ["As", "2m", 0.2466, 0, 0.7239], ["As", "2n", 0.265, 0.5, 0.2786]]}}, "values": {"formation_energy_eV_per_atom": -1.117, "energy_above_hull_meV_per_atom": 43, "cohesive_energy_eV_per_atom": 4.86, "band_gap_eV": 0.0, "states_at_fermi_level_per_eV_per_atom": 0.3, "unenhanced_sommerfeld_coefficient_mJ_per_K2_per_mol_of_atoms": 0.71, "density_g_per_cm3": 7.02, "volume_Å3_per_atom": 21.87, "magnetic_order": "none", "formation_energy_with_spin_orbit_eV_per_atom": -1.116, "band_gap_with_spin_orbit_eV": 0.0, "states_at_fermi_level_with_spin_orbit_per_eV_per_atom": 0.31, "dimensions_of_bonding": 3, "is_polar": false, "nearest_neighbours_Å": {"Ta–As": 2.66, "Hf–As": 2.71, "Ca–As": 2.89}, "neighbours": {"Ca1": "6 As at 2.94 Å [CaAs₆ octahedron, angles 82 to 98°]", "Ca2": "6 As (2 at 2.89 and 4 at 2.90 Å) [CaAs₆ octahedron, angles 82 to 98°]", "Hf": "6 As at 2.71 Å [HfAs₆ octahedron]", "Ta": "6 As (2 at 2.66 and 4 at 2.67 Å) [TaAs₆ octahedron]", "As1": "1 Ta at 2.66 Å, 2 Hf at 2.71 Å and 3 Ca (2 at 2.90 and 1 at 2.94 Å)", "As2": "2 Ta at 2.67 Å, 1 Hf at 2.71 Å and 3 Ca (1 at 2.89 and 2 at 2.94 Å)"}, "shortest_distances_of_other_pairs_Å": {"Ca–Ca": 3.86, "Hf–Hf": 3.86, "Ta–Ta": 3.86, "Hf–Ta": 3.86}, "lowest_mixture_of_other_formulas": [{"formula": "CaHfAs2", "space_group": "R-3m", "share_of_atoms": 0.5, "formation_energy_eV_per_atom": -1.358, "structure_is_from": "Alexandria"}, {"formula": "CaAs", "space_group": "P-62m", "share_of_atoms": 0.25, "formation_energy_eV_per_atom": -1.288, "structure_is_from": "the Materials Project"}, {"formula": "TaAs", "space_group": "I4_1md", "share_of_atoms": 0.25, "formation_energy_eV_per_atom": -0.636, "structure_is_from": "the Materials Project"}], "energy_above_that_mixture_meV_per_atom": 43}, "notes_on_the_results": {"notes": ["The formation energy is relative to fcc Ca, hcp Hf, bcc Ta and black As (not its usual form).", "No lower state came from starting with parallel or opposed spins."]}, "run_times": {"relaxation_and_ground_state": ["The learned potential PET-MAD, first guess at the structure, which DFT may not use (8 atoms): 14 s on 4 vCPUs (AMD EPYC).", "r²SCAN single point, 7 runs (8 atoms): from 14 s (54 k-points, spin-polarised) to 22 s (200 k-points, spin-polarised, light settings) on 4 vCPUs (AMD EPYC), summing to 1.9 min.", "r²SCAN single point, 5 runs: from 10 s (8 atoms, 490 k-points) to 20 s (16 atoms, 120 k-points, spin-polarised, light settings) on 16 vCPUs (AMD EPYC), summing to 82 s.", "r²SCAN relaxation (8 atoms, 240 k-points, 5 steps): 12 s on 16 vCPUs (AMD EPYC).", "r²SCAN single point with band energies (8 atoms, 250 k-points, bands at 358 k-points): 13 s on 16 vCPUs (AMD EPYC).", "r²SCAN single point with density of states (8 atoms, 120 k-points, 960-point k-mesh for the density of states): 11 s on 16 vCPUs (AMD EPYC).", "r²SCAN+SOC single point with density of states (8 atoms, 120 k-points, 960-point k-mesh for the density of states): 47 s on 16 vCPUs (AMD EPYC).", "Together these used 53 vCPU-minutes."]}}